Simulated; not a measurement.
{"material": "amorphous SiO₂/largely crystalline HfO₂ with an oxide layer of 75% Sc and 25% Ge", "family": "dipole layers between amorphous silica and largely crystalline hafnia", "design": {"dopant": "Ge", "codopant": "Sc", "share": 75}, "added_cations_1e14_per_cm2": {"Ge": 1.81, "Sc": 5.44}, "method": "Learned potentials made this structure. NEP89 quenched the two films, and PET-MAD relaxed them, and then, with every mass set to 25 u, melted the middle of the stack at 5000 K, held it at 3200 K for 4.5 ps, cooled it to 1400 K in 9 ps and then to 100 K, and relaxed it. r²SCAN at 500 eV (PAW, Γ point, dipole correction) then relaxed it for up to 12 steps, towards 0.12 eV/Å. Atoms tagged 0 stayed where the potentials put them, and those tagged 2 moved as one body. The undoped stacks' and crystalline oxides' values were calculated beforehand in the DFT code, with the same PAW files. A threshold shift is the vacuum step of a blank, which is the same stack with a layer of HfO₂, less this stack's.", "check_against_measurements": "This method missed its check: for six elements, differences between mean shifts were 0.32 V off, where 0.25 was allowed and predicting no change gives 0.44. That supports a large change's direction, and not its size. The other quantities are unchecked. No measured shift was compared for Ge. Measured with Sc alone, in other stacks: −0.05 V for a whole film of its oxide, with fixed charge taken out (Adachi et al., ECS Transactions 11(4), 157, 2007).", "limits": "There is no silicon channel, gate metal or fixed charge, and the layer was put at the interface by hand. The potentials have no explicit long-range electrostatics. PET-MAD's energies favour large dipoles more than r²SCAN's do, so it probably exaggerates differences between layers. The slab's free faces can set its gap. The melt's height is fixed by an assumed volume for each oxide, which the added thickness mostly repeats.", "note": "This is one small glass. Its step scatters from glass to glass by 0.6 to 1.2 V, depending on the layer, so only the mean of many is a prediction. A state's shares are as the DFT code divides it among the atoms, and another division would give other shares.", "zero_of_the_shifts": "The blank only adds HfO₂ to HfO₂, which should shift nothing, yet its vacuum step lies 0.26 ± 0.05 V from that of the stack with no layer, for an unknown cause. So the zero of these shifts is unsure by about that much, and those from the blank were mostly more negative than the measured ones. This layer's mean shift is negative from the blank and positive from the stack with no layer, so the calculation doesn't show which way it moves a threshold.", "threshold_shift_of_all_cells_V": {"mean": -0.05, "standard_error": 0.074, "cells": 128, "mean_from_the_stack_with_no_layer": 0.215}, "r2SCAN": {"vacuum_step_hafnia_less_silica_eV": -3.268, "slab_gap_eV": 0.596, "highest_filled_state_shares": {"O": 0.94, "Si": 0.06, "Hf": 0.0, "Sc": 0.0, "Ge": 0.0}, "lowest_empty_state_shares": {"O": 0.39, "Si": 0.0, "Hf": 0.59, "Sc": 0.01, "Ge": 0.0}, "threshold_shift_V": 1.873, "largest_force_left_eV_per_angstrom": 0.238, "dopants": {"Ge": {"effective_coordination_number": 3.97, "oxygen_bond_angstrom": 1.754, "share_of_its_oxygens_on_Si": 0.14, "share_of_its_oxygens_on_Hf": 0.57}, "Sc": {"effective_coordination_number": 5.06, "oxygen_bond_angstrom": 2.093, "share_of_its_oxygens_on_Si": 0.38, "share_of_its_oxygens_on_Hf": 0.67}}, "Si_O_Si_bridges": 42, "oxygens_on_one_Si": 12, "O_O_bonds": 0}, "structure_from_the_learned_potentials": {"cell_angstrom": [10.5, 10.5, 29.0], "elements": "O O Si O Si O O O O O Si Si O O O O O O O Si O O Si O O O O O Si O O O O Si O Si O Si O O Si O O O Si O O O Si O Si Si Si Si Si O O O O O O O O O Si Si Si Si O Si O Si O O O Hf O O O O O O O Hf Hf O O O O O Hf Hf O O O O O O Hf Hf O O Hf O Hf O O Hf Hf O Hf Hf O O Hf O Hf O O Hf O O O O O O Hf O Hf O O Hf O O O Hf O Hf Hf O O Hf Hf O Sc O Sc O O O Sc O O O O Sc O Ge Sc O O O Sc O Ge", "tags": "111011001000011111000100110010101011101010011011010000000011000001111111212212121112222111212211112111111221122112221222212122221122111211222112111111111111111111111", "positions_angstrom": [[9.515, 8.95, 14.929], [10.296, 4.035, 9.654], [1.952, 0.563, 9.656], [2.556, 7.418, 8.891], [5.125, 3.858, 16.147], [7.446, 8.969, 12.463], [2.048, 0.667, 8.064], [3.734, 3.728, 6.131], [1.414, 9.598, 10.009], [0.396, 8.59, 7.847], [4.088, 7.032, 8.541], [5.14, 9.681, 7.012], [4.251, 5.845, 7.454], [5.838, 5.647, 17.924], [7.559, 8.434, 19.681], [8.997, 2.174, 10.934], [0.507, 7.344, 10.437], [0.867, 5.538, 12.536], [7.866, 5.01, 7.742], [4.957, 4.532, 6.815], [5.914, 10.472, 8.214], [8.069, 0.068, 9.694], [1.022, 4.642, 8.705], [4.654, 8.32, 7.751], [6.456, 2.095, 10.753], [6.046, 9.054, 10.306], [7.579, 8.41, 8.042], [7.849, 2.363, 8.481], [10.468, 2.796, 10.684], [9.134, 9.117, 5.97], [7.427, 1.45, 15.771], [1.551, 3.405, 7.793], [7.083, 4.555, 9.983], [1.189, 8.236, 9.195], [9.35, 7.092, 12.432], [0.392, 6.993, 12.014], [5.038, 8.166, 12.868], [7.139, 3.821, 8.561], [5.586, 4.588, 11.884], [9.204, 5.132, 5.599], [0.495, 4.16, 13.308], [6.347, 9.361, 5.937], [3.873, 10.435, 6.339], [2.201, 5.034, 9.689], [7.807, 7.359, 12.562], [7.524, 7.031, 5.856], [7.039, 6.71, 11.322], [0.558, 3.036, 12.167], [2.306, 0.413, 6.481], [3.325, 0.688, 10.529], [7.704, 5.474, 6.193], [7.001, 9.549, 9.037], [0.225, 5.644, 5.986], [2.143, 3.384, 6.251], [7.676, 8.526, 6.417], [5.615, 3.677, 8.032], [6.231, 4.824, 5.787], [2.024, 1.841, 5.747], [4.973, 6.434, 9.815], [0.908, 1.663, 10.089], [0.423, 7.21, 5.53], [0.58, 5.734, 7.58], [1.295, 9.807, 5.815], [1.266, 4.502, 5.422], [0.193, 8.676, 6.255], [6.071, 5.604, 10.69], [5.832, 2.979, 11.996], [7.828, 1.65, 9.973], [6.67, 2.528, 13.357], [5.905, 9.178, 11.916], [5.224, 0.126, 12.385], [3.796, 0.953, 12.044], [9.164, 7.012, 21.744], [9.114, 3.015, 17.666], [7.415, 9.764, 23.517], [5.668, 8.475, 23.137], [3.964, 0.146, 19.841], [2.169, 4.492, 21.554], [2.755, 8.571, 17.948], [3.919, 2.082, 23.576], [0.737, 6.774, 15.936], [3.807, 3.098, 19.447], [7.55, 0.454, 19.892], [9.171, 3.233, 23.142], [0.416, 0.648, 22.043], [5.673, 4.483, 21.557], [0.42, 2.082, 23.57], [9.078, 5.77, 17.989], [0.501, 8.428, 19.451], [4.371, 2.632, 15.341], [9.166, 8.476, 23.136], [0.237, 6.93, 18.125], [3.912, 9.766, 23.511], [7.416, 7.324, 23.564], [3.916, 5.689, 19.776], [3.853, 0.304, 16.029], [0.414, 3.144, 19.516], [5.302, 8.02, 18.669], [7.416, 5.893, 22.037], [9.21, 9.645, 19.407], [6.998, 7.963, 16.505], [3.974, 5.05, 16.331], [5.876, 9.715, 19.511], [6.466, 9.736, 14.884], [2.027, 9.841, 19.456], [3.914, 7.326, 23.563], [3.917, 4.521, 23.509], [2.091, 4.275, 19.376], [0.342, 1.872, 17.701], [0.412, 9.767, 23.508], [3.915, 5.895, 22.037], [7.39, 7.002, 18.287], [7.331, 3.143, 19.522], [7.421, 2.08, 23.578], [3.917, 0.648, 22.049], [0.418, 4.522, 23.505], [4.058, 6.669, 17.911], [5.67, 9.734, 21.559], [2.167, 7.014, 21.739], [5.671, 3.23, 23.144], [2.17, 1.762, 21.755], [1.806, 3.423, 17.387], [5.666, 7.008, 21.747], [0.373, 5.681, 19.833], [2.164, 9.738, 21.553], [9.169, 4.487, 21.554], [2.17, 3.234, 23.14], [5.67, 1.759, 21.762], [8.182, 9.616, 16.141], [2.126, 0.774, 18.074], [9.167, 1.762, 21.758], [7.418, 0.645, 22.05], [9.037, 0.341, 17.684], [5.823, 0.446, 17.949], [2.08, 5.916, 17.959], [2.166, 8.478, 23.133], [7.386, 5.64, 19.934], [5.644, 4.258, 19.438], [0.416, 5.897, 22.032], [7.421, 4.52, 23.512], [9.161, 9.737, 21.557], [9.119, 4.234, 19.393], [5.806, 7.88, 14.708], [0.417, 7.326, 23.559], [2.339, 1.751, 14.877], [4.312, 2.473, 12.216], [4.058, 1.511, 18.092], [4.108, 7.778, 15.938], [5.511, 3.075, 17.582], [2.771, 0.732, 13.257], [7.441, 1.792, 17.985], [7.248, 6.786, 13.969], [0.634, 1.554, 15.81], [1.649, 9.367, 15.448], [0.319, 0.44, 19.857], [5.73, 1.097, 14.641], [9.176, 8.322, 17.703], [0.571, 8.156, 14.782], [1.955, 4.905, 16.06], [6.498, 4.35, 15.501], [1.708, 3.817, 14.395], [9.592, 4.132, 14.11], [7.967, 3.272, 14.78], [1.108, 7.998, 13.127], [3.132, 9.242, 16.318]]}, "structure_after_r2SCAN": {"cell_angstrom": [10.5, 10.5, 29.0], "elements": "O O Si O Si O O O O O Si Si O O O O O O O Si O O Si O O O O O Si O O O O Si O Si O Si O O Si O O O Si O O O Si O Si Si Si Si Si O O O O O O O O O Si Si Si Si O Si O Si O O O Hf O O O O O O O Hf Hf O O O O O Hf Hf O O O O O O Hf Hf O O Hf O Hf O O Hf Hf O Hf Hf O O Hf O Hf O O Hf O O O O O O Hf O Hf O O Hf O O O Hf O Hf Hf O O Hf Hf O Sc O Sc O O O Sc O O O O Sc O Ge Sc O O O Sc O Ge", "tags": "111011001000011111000100110010101011101010011011010000000011000001111111212212121112222111212211112111111221122112221222212122221122111211222112111111111111111111111", "positions_angstrom": [[9.412, 9.57, 14.596], [10.159, 3.989, 9.472], [1.836, 0.638, 9.634], [2.556, 7.418, 8.891], [5.064, 4.422, 15.938], [7.083, 8.927, 12.503], [2.048, 0.667, 8.064], [3.734, 3.728, 6.131], [1.573, 9.594, 10.009], [0.396, 8.59, 7.847], [4.088, 7.032, 8.541], [5.14, 9.681, 7.012], [4.251, 5.845, 7.454], [5.84, 6.3, 17.553], [7.541, 9.129, 19.353], [8.862, 2.279, 10.971], [0.321, 7.472, 10.346], [0.886, 5.886, 12.49], [7.866, 5.01, 7.742], [4.957, 4.532, 6.815], [5.914, 10.472, 8.214], [8.024, 0.06, 9.766], [1.022, 4.642, 8.705], [4.654, 8.32, 7.751], [6.332, 2.001, 10.697], [6.071, 8.837, 10.187], [7.579, 8.41, 8.042], [7.849, 2.363, 8.481], [10.344, 2.847, 10.581], [9.134, 9.117, 5.97], [7.456, 1.959, 15.616], [1.551, 3.405, 7.793], [7.064, 4.522, 10.011], [1.189, 8.236, 9.195], [9.258, 7.354, 12.404], [0.293, 7.264, 11.927], [4.827, 7.984, 12.737], [7.139, 3.821, 8.561], [5.252, 4.432, 11.67], [9.204, 5.132, 5.599], [0.516, 4.44, 13.092], [6.347, 9.361, 5.937], [3.873, 10.435, 6.339], [2.027, 5.033, 9.815], [7.7, 7.373, 12.619], [7.524, 7.031, 5.856], [6.936, 6.481, 11.55], [0.505, 3.264, 12.011], [2.306, 0.413, 6.481], [3.136, 1.158, 10.465], [7.704, 5.474, 6.193], [7.001, 9.549, 9.037], [0.225, 5.644, 5.986], [2.143, 3.384, 6.251], [7.676, 8.526, 6.417], [5.615, 3.677, 8.032], [6.231, 4.824, 5.787], [2.024, 1.841, 5.747], [4.978, 6.445, 9.811], [0.597, 1.538, 10.051], [0.423, 7.21, 5.53], [0.58, 5.734, 7.58], [1.295, 9.807, 5.815], [1.266, 4.502, 5.422], [0.193, 8.676, 6.255], [5.972, 5.522, 10.68], [5.825, 2.938, 11.925], [7.776, 1.651, 9.971], [6.844, 2.786, 13.196], [5.596, 8.982, 11.707], [4.784, -0.154, 11.972], [3.601, 0.954, 11.982], [9.134, 7.711, 21.391], [9.042, 3.668, 17.362], [7.384, 10.464, 23.164], [5.637, 9.175, 22.784], [3.941, 0.826, 19.51], [2.138, 5.191, 21.201], [2.8, 9.232, 17.644], [3.888, 2.781, 23.223], [0.614, 7.325, 15.624], [3.737, 3.799, 19.007], [7.487, 1.135, 19.547], [9.14, 3.932, 22.789], [0.386, 1.347, 21.69], [5.642, 5.183, 21.204], [0.39, 2.781, 23.218], [9.038, 6.429, 17.663], [0.509, 9.126, 19.059], [4.197, 3.094, 15.479], [9.135, 9.176, 22.783], [0.206, 7.583, 17.762], [3.881, 10.465, 23.158], [7.385, 8.023, 23.211], [3.901, 6.356, 19.457], [3.793, 0.771, 15.615], [0.356, 3.822, 19.246], [5.28, 8.634, 18.411], [7.386, 6.592, 21.684], [9.212, 10.283, 19.067], [6.92, 8.717, 16.277], [3.925, 5.606, 16.084], [5.819, 10.376, 19.152], [6.429, 10.366, 14.551], [2.03, 10.546, 19.085], [3.883, 8.025, 23.21], [3.886, 5.22, 23.156], [2.034, 4.951, 19.01], [0.264, 2.507, 17.422], [0.382, 10.466, 23.155], [3.884, 6.594, 21.684], [7.369, 7.687, 17.965], [7.325, 3.83, 19.288], [7.39, 2.779, 23.225], [3.887, 1.347, 21.696], [0.388, 5.222, 23.152], [4.041, 7.301, 17.589], [5.64, 10.434, 21.206], [2.137, 7.714, 21.386], [5.64, 3.929, 22.791], [2.139, 2.461, 21.402], [1.583, 4.14, 17.067], [5.636, 7.707, 21.394], [0.344, 6.377, 19.491], [2.134, 10.437, 21.2], [9.138, 5.186, 21.201], [2.139, 3.933, 22.787], [5.639, 2.458, 21.409], [8.133, 10.32, 15.831], [2.118, 1.484, 17.71], [9.137, 2.462, 21.405], [7.388, 1.344, 21.697], [9.036, 0.996, 17.421], [5.762, 1.082, 17.561], [2.064, 6.585, 17.604], [2.135, 9.177, 22.78], [7.338, 6.335, 19.603], [5.635, 4.944, 19.105], [0.385, 6.596, 21.679], [7.391, 5.22, 23.159], [9.13, 10.437, 21.204], [9.086, 4.907, 19.06], [5.876, 8.416, 14.439], [0.386, 8.026, 23.206], [2.194, 2.084, 14.599], [4.526, 2.191, 12.647], [4.04, 2.21, 17.623], [4.114, 8.317, 15.622], [5.611, 3.734, 17.368], [2.419, 0.881, 13.057], [7.415, 2.424, 17.779], [7.27, 7.055, 14.146], [0.493, 2.06, 15.554], [1.516, 9.863, 15.262], [0.305, 1.132, 19.507], [5.654, 1.662, 14.586], [9.148, 8.969, 17.377], [0.43, 8.714, 14.49], [1.9, 5.481, 15.672], [6.367, 4.678, 15.093], [1.755, 4.134, 14.161], [9.639, 4.503, 13.935], [8.003, 3.696, 14.59], [1.0, 8.414, 12.883], [3.092, 9.732, 15.949]]}, "run_times": ["melt and quench of 2 cells with the learned potential PET-MAD, 64 runs (165 atoms): 1,991 to 5,880 s each on 4 vCPUs (AMD EPYC, Intel Xeon).", "r²SCAN relaxation, 128 runs (165 atoms): 129 to 1,307 s each on 16 vCPUs (AMD EPYC, Intel Xeon).", "HSE06 single point, 4 runs (165 atoms): 437 to 1,139 s each on 16 vCPUs (AMD EPYC, Intel Xeon)."]}